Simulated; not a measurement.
{"formula": "Pd2AgAl3", "space_group": "P4/mmm", "property": "relaxed structure and formation energy", "method": {"name": "r²SCAN", "program": "dft", "known_error": "On alloys and other crystals with few anions or none in our tests, it missed measured formation enthalpies by 0.05 eV per atom and volumes by 1.5% on average. Its competing phases and elements may have used any of our builds. Put on one zero, their energies agreed within 0.13 meV per atom in nine of ten, but about one magnetic run in fifty ended in another state."}, "notes": ["A learned potential took the relaxation's first steps, and DFT finished it. No distortion of lower symmetry was looked for, except any that an order of spins or orbitals brings, so the crystal may be unstable against one.", "The hull is built from a list of measured and predicted phases of these elements, in the same method. Most of those were relaxed by a learned potential and then loosely by DFT, which in a few left the potential's cell as it was.", "In our tests the cohesive energies of 22 transition metals missed by 0.4 eV per atom on average, and a compound carries its elements' errors in proportion.", "The states at the Fermi level are averaged over about 0.1 eV.", "A label such as Al1 counts that element's sites, in the structure's order.", "The formation energy is relative to fcc Pd (ferromagnetic in r²SCAN, unlike the real metal; the moments lower that metal by about 10 meV per Pd atom), fcc Ag and fcc Al.", "Our list of phases has no other structure of this formula, so none was compared."], "structure": {"cell": {"a": 3.082, "c": 9.356}, "sites": [["Pd", "2g", 0, 0, 0.3368], ["Ag", "1a", 0, 0, 0], ["Al", "1d", 0.5, 0.5, 0.5], ["Al", "2h", 0.5, 0.5, 0.1825]], "relaxed_in": "r²SCAN", "before_relaxation": {"source": "a calculated one from the Alexandria database", "space_group": "P4/mmm", "cell": {"a": 3.094, "c": 9.543}, "sites": [["Pd", "2g", 0, 0, 0.3373], ["Ag", "1a", 0, 0, 0], ["Al", "1d", 0.5, 0.5, 0.5], ["Al", "2h", 0.5, 0.5, 0.1848]]}}, "values": {"formation_energy_eV_per_atom": -0.608, "energy_above_hull_meV_per_atom": 62, "cohesive_energy_eV_per_atom": 4.25, "band_gap_eV": 0.0, "states_at_fermi_level_per_eV_per_atom": 0.24, "unenhanced_sommerfeld_coefficient_mJ_per_K2_per_mol_of_atoms": 0.57, "density_g_per_cm3": 7.51, "volume_Å3_per_atom": 14.81, "magnetic_order": "none", "dimensions_of_bonding": 3, "is_polar": false, "nearest_neighbours_Å": {"Pd–Al": 2.61, "Ag–Al": 2.77}, "neighbours": {"Pd": "8 Al (4 at 2.61 and 4 at 2.66 Å), 5 Pd (1 at 3.05 and 4 at 3.08 Å) and 1 Ag at 3.15 Å", "Ag": "8 Al at 2.77 Å, 4 Ag at 3.08 Å and 2 Pd at 3.15 Å", "Al1": "8 Pd at 2.66 Å and 6 Al (2 at 2.97 and 4 at 3.08 Å)", "Al2": "4 Pd at 2.61 Å, 4 Ag at 2.77 Å and 5 Al (1 at 2.97 and 4 at 3.08 Å)"}, "lowest_mixture_of_other_formulas": [{"formula": "Pd2Al3", "space_group": "P-3m1", "share_of_atoms": 0.833, "formation_energy_eV_per_atom": -0.804, "structure_is_from": "the Materials Project"}, {"formula": "Ag", "share_of_atoms": 0.167}], "energy_above_that_mixture_meV_per_atom": 62}, "notes_on_the_results": {"notes": ["No lower state came from starting with parallel spins."]}, "run_times": {"relaxation_and_ground_state": ["The learned potential PET-MAD, first guess at the structure, which DFT may not use (6 atoms): 13 s on 4 vCPUs (AMD EPYC).", "r²SCAN single point, 5 runs (6 atoms): from 6 s (128 k-points, spin-polarised) to 9 s (972 k-points) on 4 vCPUs (AMD EPYC), summing to 38 s.", "r²SCAN relaxation (6 atoms, 432 k-points, 6 steps): 15 s on 4 vCPUs (AMD EPYC).", "r²SCAN single point with band energies (6 atoms, 486 k-points, bands at 234 k-points): 15 s on 4 vCPUs (AMD EPYC).", "Together these used 5.4 vCPU-minutes."]}}